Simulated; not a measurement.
{"formula": "Sc3Hf2NbN6", "space_group": "C2/m", "property": "relaxed structure and formation energy", "method": {"name": "r²SCAN", "program": "dft", "known_error": "On compounds other than oxides and halides in our tests, it missed measured formation enthalpies by 0.06 eV per atom and volumes by 1.6% on average. Its competing phases and elements may have used any of our builds. Put on one zero, their energies agreed within 0.13 meV per atom in nine of ten, but about one magnetic run in fifty ended in another state."}, "notes": ["A learned potential took the relaxation's first steps, and DFT finished it. No distortion of lower symmetry was looked for, except any that an order of spins or orbitals brings, so the crystal may be unstable against one.", "The values with spin–orbit coupling rest on a further run, with no atom moved. All the others leave it out.", "The hull is built from a list of measured and predicted phases of these elements, in the same method. Most of those were relaxed by a learned potential and then loosely by DFT, which in a few left the potential's cell as it was.", "In our tests the cohesive energies of 22 transition metals missed by 0.4 eV per atom on average, and a compound carries its elements' errors in proportion.", "The states at the Fermi level are averaged over about 0.1 eV.", "A label such as Sc1 counts that element's sites, in the structure's order.", "Our list of phases has no other structure of this formula, so none was compared."], "structure": {"cell": {"a": 5.484, "b": 9.498, "c": 5.514, "beta": 109.43}, "sites": [["Sc", "2a", 0, 0, 0], ["Sc", "4g", 0, 0.3341, 0], ["Hf", "4h", 0, 0.167, 0.5], ["Nb", "2d", 0, 0.5, 0.5], ["N", "4i", 0.2452, 0, 0.7489], ["N", "8j", 0.2493, 0.1686, 0.2535]], "relaxed_in": "r²SCAN", "before_relaxation": {"source": "a calculated one from the Alexandria database", "space_group": "C2/m", "cell": {"a": 5.506, "b": 9.538, "c": 5.544, "beta": 109.47}, "sites": [["Sc", "2a", 0, 0, 0], ["Sc", "4g", 0, 0.334, 0], ["Hf", "4h", 0, 0.1669, 0.5], ["Nb", "2d", 0, 0.5, 0.5], ["N", "4i", 0.2439, 0, 0.7494], ["N", "8j", 0.2487, 0.1692, 0.2536]]}}, "values": {"formation_energy_eV_per_atom": -1.984, "energy_above_hull_meV_per_atom": 48, "cohesive_energy_eV_per_atom": 6.98, "band_gap_eV": 0.0, "states_at_fermi_level_per_eV_per_atom": 0.32, "unenhanced_sommerfeld_coefficient_mJ_per_K2_per_mol_of_atoms": 0.75, "density_g_per_cm3": 8.2, "volume_Å3_per_atom": 11.28, "magnetic_order": "none", "formation_energy_with_spin_orbit_eV_per_atom": -1.983, "band_gap_with_spin_orbit_eV": 0.0, "states_at_fermi_level_with_spin_orbit_per_eV_per_atom": 0.32, "dimensions_of_bonding": 3, "is_polar": false, "nearest_neighbours_Å": {"Hf–N": 2.22, "Sc–N": 2.23, "Nb–N": 2.25}, "neighbours": {"Sc1": "6 N (2 at 2.23 and 4 at 2.26 Å), 6 Sc (4 at 3.16 and 2 at 3.17 Å), 2 Nb at 3.18 Å and 4 Hf at 3.18 Å [ScN₆ octahedron]", "Sc2": "6 N (2 at 2.24, 2 at 2.25 and 2 at 2.26 Å), 6 Sc (1 at 3.15, 2 at 3.16 and 3 at 3.17 Å), 2 Nb at 3.18 Å and 4 Hf at 3.18 Å [ScN₆ octahedron]", "Hf": "6 N (2 at 2.22 and 4 at 2.23 Å), 3 Nb (1 at 3.16 and 2 at 3.17 Å), 3 Hf (2 at 3.16 and 1 at 3.17 Å) and 6 Sc at 3.18 Å [HfN₆ octahedron]", "Nb": "6 N (4 at 2.25 and 2 at 2.26 Å), 6 Hf (2 at 3.16 and 4 at 3.17 Å) and 6 Sc at 3.18 Å [NbN₆ octahedron]", "N1": "3 Sc (1 at 2.23 and 2 at 2.25 Å), 2 Hf at 2.23 Å and 1 Nb at 2.26 Å", "N2": "2 Hf at 2.22 and 2.23 Å, 3 Sc (1 at 2.24 and 2 at 2.26 Å) and 1 Nb at 2.25 Å"}, "lowest_mixture_of_other_formulas": [{"formula": "ScHfN2", "space_group": "R-3m", "share_of_atoms": 0.667, "formation_energy_eV_per_atom": -2.111, "structure_is_from": "Alexandria"}, {"formula": "ScNbN2", "space_group": "P6_3/mmc", "share_of_atoms": 0.333, "formation_energy_eV_per_atom": -1.874, "structure_is_by_analogy": true}], "energy_above_that_mixture_meV_per_atom": 48}, "notes_on_the_results": {"notes": ["Through its 6 N, each Sc shares edges with 6 Sc, 4 Hf and 2 Nb, and corners with 4 Hf and 2 Nb. Through its 6 N, Hf shares edges with 6 Sc, 3 Hf and 3 Nb, and corners with 6 Sc. Through its 6 N, Nb shares edges with 6 Sc and 6 Hf, and corners with 6 Sc.", "The formation energy is relative to hcp Sc (ferromagnetic in r²SCAN, unlike the real metal; the moments lower that metal by about 40 meV per Sc atom), hcp Hf, bcc Nb and N₂ molecules.", "Weak moments appear on a coarse mesh of k-points, but not on the finest."]}, "run_times": {"relaxation_and_ground_state": ["The learned potential PET-MAD, first guess at the structure, which DFT may not use (12 atoms): 11 s on 4 vCPUs (AMD EPYC).", "r²SCAN single point, 2 runs (12 atoms): 13 s (252 k-points, light settings) and 18 s (84 k-points, spin-polarised) on 4 vCPUs (AMD EPYC).", "r²SCAN single point, 20 runs: from 9 s (12 atoms, 252 k-points, spin-polarised, light settings) to 90 s (24 atoms, 400 k-points, spin-polarised) on 16 vCPUs (AMD EPYC), summing to 10 min.", "r²SCAN relaxation, 4 runs: from 20 s (12 atoms, 800 k-points, 4 steps) to 59 s (24 atoms, 400 k-points, 4 steps) on 16 vCPUs (AMD EPYC), summing to 2.6 min.", "r²SCAN single point with band energies (12 atoms, 7×7×7 k-mesh, bands at 476 k-points): 16 s on 16 vCPUs (AMD EPYC).", "r²SCAN single point with density of states (12 atoms, 135 k-points, 1,080-point k-mesh for the density of states): 16 s on 16 vCPUs (AMD EPYC).", "r²SCAN+SOC single point with density of states (12 atoms, 135 k-points, 1,080-point k-mesh for the density of states): 53 s on 16 vCPUs (AMD EPYC).", "Together these used 3.8 vCPU-hours."]}}